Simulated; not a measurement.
{"formula": "PaCl4", "space_group": "I4_1/a", "property": "a calculation that gave no result", "of": {"calculation": "a calculation of field gradients", "settings": {"element": "Cl", "spin_orbit": false}}, "method": {"name": "a calculation of field gradients, for the crystal as relaxed in r²SCAN+rVV10", "program": "dft"}, "notes": ["The remaining notes are on the crystal's structure and ground state.", "Few compounds of Pa have been made, so a missing competing phase is likelier than usual.", "A partly filled 5f shell has several states in r²SCAN, and a calculation can end in one that is up to 0.1 eV per atom above the lowest, with another gap and another ranking of the magnetic orders.", "r²SCAN puts the filled 5f levels of protactinium too high and the empty ones too low, so the real gap may be much wider than r²SCAN's, as it was by 1.5 to 2 eV in our tests of three dioxides.", "With spin–orbit coupling a gap in r²SCAN+rVV10 is usually too narrow, so it needn't be nearer the real one than the gap without.", "r²SCAN+rVV10 can choose the wrong magnetic order, or give one to a crystal that really has none."], "caution": "The crystal's structure or ground state is in some doubt; see the notes after the results.", "structure": {"origin_choice": 2, "cell": {"a": 6.322, "c": 12.791}, "sites": [["Pa", "4a", 0, 0.25, 0.125], ["Cl", "16f", 0.1632, 0.0282, 0.2995]], "relaxed_in": "r²SCAN+rVV10", "starting_structure": "a guess, made by putting other elements into another crystal's structure, and relaxing or resizing it with learned potentials"}, "ground_state": {"method": "r²SCAN+rVV10", "program": "dft", "energy_above_hull_meV_per_atom": 0, "magnetic_order": "ferromagnetic"}, "notes_on_the_results": {"notes": ["The electrons settled in another state when they were calculated again.", "The remaining notes are on the crystal's structure and ground state.", "The ground state's moments on protactinium are the spins alone, without the orbital moments that spin–orbit coupling brings. The real moments on protactinium, and their order, may be quite different, or they may vanish."]}, "run_times": {"this_calculation": ["r²SCAN+rVV10 single point with electric field gradients, 2 runs (10 atoms, 6×6×6 k-mesh, spin-polarised): 32 to 45 s each on 16 vCPUs (Intel Xeon)."]}}